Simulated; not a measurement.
{"formula": "Ni2.25Nb0.75P", "space_group": "I-4", "property": "random alloy", "of": {"alloy": "(Ni1-xNbx)3P", "x": 0.25}, "method": {"name": "r²SCAN on a special quasirandom cell of 64 atoms, at 0 K and without the entropy of mixing", "program": "The DFT code, and icet 4.0 for the arrangement", "known_error": "We have no test on such alloys, and in our tests on eight alloys of two metals, the mixing energy missed the measured or fitted one by 17 meV per atom on average, and by 48 in Cu–Au."}, "notes": ["Neither end member was found to have moments, and the cell was calculated without spin.", "Nb is spread evenly over 3 kinds of site, though real atoms may prefer one."], "caution": "Some of these results are doubtful; see the notes after them.", "structure": {"cell": {"a": 9.238, "c": 4.767}, "sites": [[{"Ni": 0.75, "Nb": 0.25}, "8g", 0.0059, 0.1444, 0.2422], [{"Ni": 0.75, "Nb": 0.25}, "8g", 0.0861, 0.5958, 0.019], [{"Ni": 0.75, "Nb": 0.25}, "8g", 0.1917, 0.7205, 0.5045], ["P", "8g", 0.02, 0.2253, 0.7473]], "relaxed_in": "r²SCAN", "starting_structure": "one between the relaxed Ni3P and Nb3P, both begun in the structure of Ni3P, which is a measured one from the Crystallography Open Database"}, "values": {"mixing_energy_meV_per_atom": 47.1, "interaction_parameter_eV_per_shared_site": 0.335, "formation_energy_eV_per_atom": -0.456, "density_g_per_cm3": 7.85, "volume_Å3_per_atom": 12.31, "volume_above_vegards_law_percent": 6.5}, "ground_state": {"method": "r²SCAN", "program": "dft", "energy_above_hull_meV_per_atom": 186}, "notes_on_the_results": {"notes": ["The cell didn't keep the structure that is given, since its atoms moved up to 1.5 Å from their sites and it was strained by 15%, so its values are those of a distorted form.", "Among measured and predicted phases the hull is of NbNi4P2 (P4_2/mnm), NbNi3 (Pmmn) and Nb5Ni4P4 (I4/m), and lies 139 meV per atom below the end members in this structure, from which the mixing energy is taken.", "The mixing energy takes the end members on the cell's own k-points, and would be 47.1 meV per atom with them on their usual meshes. In our tests on small cells of metals, the k-points left errors of up to 4 meV per atom in the mixing energy.", "The structure is the supercell's average, in Ni3P's symmetry, and the atoms lie up to 1.47 Å from its sites. A learned potential took the relaxation's first steps, and DFT finished it.", "The formation energy is relative to ferromagnetic fcc Ni, bcc Nb and black P (measured enthalpies usually start from red P or else from white P, which lies higher)."]}, "run_times": {"this_property": ["r²SCAN single point, 9 runs (16 atoms): from 16 s (192 k-points, light settings) to 3.5 min (648 k-points) on 4 vCPUs, summing to 10 min.", "r²SCAN single point, 2 runs (32 atoms, spin-polarised, light settings): 26 s (90 k-points) and 97 s (96 k-points) on 16 vCPUs.", "r²SCAN single point (32 atoms, 96 k-points, spin-polarised, light settings): 5 s on one H100 GPU.", "r²SCAN relaxation (16 atoms, 320 k-points, 5 steps): 30 s on 16 vCPUs (AMD EPYC).", "r²SCAN single point with band energies (16 atoms, 320 k-points, bands at 193 k-points): 19 s on 16 vCPUs (AMD EPYC).", "The learned potential PET-MAD, first guess at the structure, which DFT may not use (16 atoms): 13 s on 4 vCPUs (AMD EPYC).", "r²SCAN single point, 3 runs (16 atoms): from 14 s (160 k-points, light settings) to 21 s (24 k-points, spin-polarised) on 4 vCPUs (AMD EPYC), summing to 55 s.", "r²SCAN single point, 13 runs: from 12 s (16 atoms, 160 k-points, spin-polarised, light settings) to 3.7 min (64 atoms, 120 k-points) on 16 vCPUs (AMD EPYC), summing to 8.4 min.", "r²SCAN relaxation, 4 runs: from 9 s (16 atoms, 81 k-points, 4 steps) to 6.2 min (64 atoms, 60 k-points, 7 steps) on 16 vCPUs (AMD EPYC), summing to 6.8 min.", "r²SCAN single point with band energies (16 atoms, 160 k-points, bands at 166 k-points): 24 s on 16 vCPUs (AMD EPYC).", "The learned potential PET-MAD, relaxations of the shaken end members, with the choice of their supercell (64 atoms): 42 s on 4 vCPUs (AMD EPYC).", "icet and the learned potential PET-MAD, search for a special quasirandom structure, and its relaxation to start DFT from (64 atoms): 2.8 min on 4 vCPUs (AMD EPYC).", "Together these used 5.9 vCPU-hours and 5 s of an H100.", "Its runs, timed or not, include those on its pure end members."]}}